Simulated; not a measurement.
{"formula": "TlPb2NpCl8", "space_group": "P2/m", "property": "orbital make-up of the electronic states", "method": {"name": "r²SCAN+U (U = 1 eV on Np), with Löwdin's projections of the states", "program": "dft", "known_error": "We haven't tested it with a U on an f shell, and without a U another choice of orbitals often changes a share by 10 to 60% of itself, and typically moves a centre by 0.1 eV, or by 0.3 for an early metal's d and 0.7 for a metal's p."}, "notes": ["The DFT code projects the states on free atoms' orbitals, made orthogonal by Löwdin's method, and our own script averages over energy, so counts and shares are approximate.", "A shell's centre is the mean energy of the middle 80% of its filled states, over all its element's atoms, and its marks are the means around their 10% and 90% points. Its count includes its share of the bonds, so a formally empty shell has one too.", "Energies are from the valence-band top, and states are counted down to −12 eV, or −17 for Tl 6s, Tl 6p, Pb 6s, Pb 6p, Np 6d and Cl 3p. A shell may have gaps between its marks, so its centre is a mean and needn't be a level. Weight in a distant band can pull a mark far out, and the centre too.", "The U lowers the filled states of the shell that it acts on and raises the empty ones, so these figures depend on its size.", "In reality the 5f states of Np are much changed by spin–orbit coupling and by correlation, which are left out, so their figures are only a rough guide.", "The shares of the highest filled and the lowest empty state are means over any states that are degenerate with them. Those within 0.3 eV can differ, since a flatter band nearby can outweigh that state.", "The rest of the states lies in shells that aren't named, such as most elements' outer s, or in no orbital, as between the atoms. Most metals' empty p shells aren't projected on, so their neighbours' counts and shares take in part of that weight.", "The d shell of Np is wide enough to take in part of the neighbours' states, so its weight in the filled states can be too high.", "These states are calculated without spin–orbit coupling, which would split Pb 6p and Tl 6p.", "The remaining notes are on the crystal's structure and ground state.", "The ground state's moments on neptunium are the spins alone, without the orbital moments that spin–orbit coupling brings. The real moments on neptunium, and their order, may be quite different, or they may vanish.", "With spin–orbit coupling a gap in r²SCAN+U is usually too narrow, so it needn't be nearer the real one than the gap without.", "r²SCAN+U can choose the wrong magnetic order, or give one to a crystal that really has none."], "caution": "The crystal's structure or ground state is in some doubt; see the notes after the results.", "values": {"filled_shells": {"Tl 6s": {"electrons_per_atom": 2.0, "centre_eV": -3.82, "lower_mark_eV": -5.3, "upper_mark_eV": -1.3}, "Tl 6p": {"electrons_per_atom": 0.7, "centre_eV": null, "lower_mark_eV": null, "upper_mark_eV": -2.6}, "Pb 6s": {"electrons_per_atom": 2.0, "centre_eV": -7.27, "lower_mark_eV": -8.6, "upper_mark_eV": -1.9}, "Pb 6p": {"electrons_per_atom": 1.2, "centre_eV": null, "lower_mark_eV": null, "upper_mark_eV": -3.0}, "Np 6d": {"electrons_per_atom": 1.6, "centre_eV": null, "lower_mark_eV": null, "upper_mark_eV": -2.6}, "Np 5f": {"electrons_per_atom": 4.2, "centre_eV": -0.31, "lower_mark_eV": -1.9, "upper_mark_eV": -0.1}, "Cl 3p": {"electrons_per_atom": 5.4, "centre_eV": -3.02, "lower_mark_eV": -4.2, "upper_mark_eV": -2.0}}, "shares_within_0.3_eV_of_the_valence_band_top_percent": {"Np 5f": 90, "Cl 3p": 8, "Pb 6p": 1, "the rest": 1}, "shares_within_0.3_eV_of_the_conduction_band_bottom_percent": {"Pb 6p": 56, "Np 5f": 27, "Cl 3p": 4, "Np 6d": 3, "Tl 6p": 2, "the rest": 8}, "shares_of_the_highest_filled_state_percent": {"Np 5f": 84, "Cl 3p": 14, "Pb 6s": 2, "the rest": 1}, "shares_of_the_lowest_empty_state_percent": {"Pb 6p": 74, "Np 5f": 9, "Cl 3p": 3, "Tl 6p": 2, "Np 6d": 1, "the rest": 10}, "other_spins_edge_below_the_valence_band_top_eV": 1.13, "other_spins_edge_above_the_conduction_band_bottom_eV": 0.03, "top_and_bottom_have_opposite_spins": false}, "structure": {"cell": {"a": 6.694, "b": 8.946, "c": 6.712, "beta": 90.57}, "sites": [["Tl", "1a", 0, 0, 0], ["Pb", "2l", 0.5, 0.2461, 0.5], ["Np", "1b", 0, 0.5, 0], ["Cl", "2m", 0.2681, 0, 0.6218], ["Cl", "2n", 0.244, 0.5, 0.6659], ["Cl", "4o", 0.2484, 0.2805, 0.148]], "relaxed_in": "r²SCAN+U (U = 1 eV on Np)", "starting_structure": "a calculated one from the Alexandria database"}, "ground_state": {"method": "r²SCAN+U", "program": "dft", "energy_above_hull_meV_per_atom": 68, "magnetic_order": "ferromagnetic", "kind_of_order_is_decided_in_this_method": false}, "notes_on_the_results": {"notes": ["Part of Tl 6p lies far down, among the s bands, which pull its lower mark down to −15.3 eV, and can pull its centre too, which comes out at −5.56 eV, so neither is given as a value.", "Part of Pb 6p lies far down, among the s bands, which pull its lower mark down to −15.2 eV, and can pull its centre too, which comes out at −5.31 eV, so neither is given as a value.", "Part of Np 6d lies far down, among the s bands, which pull its lower mark down to −15.3 eV, and can pull its centre too, which comes out at −5.62 eV, so neither is given as a value.", "The remaining notes are on the crystal's structure and ground state.", "The magnetic order is undecided, since the lowest states are too close to rank with confidence.", "The gap depends on the order: in r²SCAN+U and on the same k-points, another state, with opposed spins and no net moment, has a gap that is 0.05 eV wider.", "The electrons with a U may settle in several states, and this is the lowest that a search found in this cell."]}, "run_times": {"this_property": ["r²SCAN+U single point with density of states (12 atoms, 48 k-points, 567-point k-mesh for the density of states, spin-polarised): 2.2 min on 16 vCPUs (Intel Xeon)."]}}